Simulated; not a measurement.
{"formula": "BaSn2O2(OH)2", "space_group": "P2_1/m", "property": "refractive index and optical absorption", "method": {"name": "r²SCAN+rVV10 by independent particles, moved to HSE06's gap, without excitons, local fields, phonons or spin–orbit coupling", "program": "dft", "known_error": "In our tests on 54 crystals with direct gaps over 1.2 eV, it missed the refractive index measured below the gap by 3% on average, while Abbe numbers were about a quarter too high, and absorption near the edge was often only half the measured."}, "notes": ["Local fields would lower the index and the absorption most for light polarised perpendicular to its layers. In our tests on four layered semiconductors, that index less the one within the layers was 0.2 to 0.6 too high, so a large birefringence may be half the real one, and a small one many times too small or of the wrong sign.", "The onsets share the error of HSE06's gap. In our tests on 31 oxides and halides of Zn, Cd, Ga, In, Ge, Sn or Sb, HSE06's gap was nearly always narrower than the measured one, by 0.55 eV on average.", "Coordinates of k are in the reciprocal axes of the conventional cell.", "The remaining notes are on the crystal's structure and ground state.", "The gap in r²SCAN+rVV10 is typically 20 to 30% too narrow, by our tests."], "values": {"refractive_index_at_long_wavelengths": 2.08, "electronic_permittivity": 4.34, "refractive_index_at_589_nm": 2.22, "refractive_index_at_589_nm_by_polarisation": {"perpendicular to the ab plane": 2.03, "along a": 2.27, "along b": 2.34}, "birefringence_at_long_wavelengths": 0.189, "birefringence_at_589_nm": 0.304, "abbe_number": 9.3, "onset_of_direct_absorption_at_1_per_μm_eV": 2.98, "onset_above_band_gap_eV": 0.33, "onset_of_direct_absorption_at_10_per_μm_eV": 3.52, "direct_absorption_at_589_nm_per_μm": 0, "efficiency_of_an_ideal_solar_cell_0.5_μm_thick_by_direct_absorption_percent": 4.2}, "structure": {"cell": {"a": 7.181, "b": 5.731, "c": 7.514, "beta": 108.46}, "sites": [["Ba", "2e", 0.191, 0.25, 0.4351], ["Sn", "2e", 0.0873, 0.25, 0.8927], ["Sn", "2e", 0.6475, 0.25, 0.1425], ["O", "2e", 0.5289, 0.25, 0.3593], ["O", "2e", 0.7942, 0.25, 0.7081], ["O", "4f", 0.1466, 0.5013, 0.7247], ["H", "2e", 0.6348, 0.25, 0.4805], ["H", "2e", 0.7042, 0.25, 0.7808]], "relaxed_in": "r²SCAN+rVV10", "starting_structure": "a measured one from the Crystallography Open Database"}, "ground_state": {"method": "r²SCAN+rVV10", "program": "dft", "energy_above_hull_meV_per_atom": 30, "magnetic_order": "none"}, "notes_on_the_results": {"notes": ["Every transition is moved up by 0.48 eV, which makes the least direct gap 2.93 eV, as in HSE06. The band gap in HSE06 is 2.65 eV, and without phonons nothing is absorbed between the two.", "The transition across r²SCAN+rVV10's least direct gap, at the zone-boundary point k = (0, 0, 0.5), is forbidden or nearly so: its Kane energy 2|p|²/m is under 0.01 eV. The first transition at that point whose mean Kane energy is 1 eV or more lies 0.91 eV higher.", "Some polarisation reaches 1 per μm at 2.96 eV, and at 3.09 eV all of them do, a spread of 0.13 eV. The first polarisation lies along b and the last at 21° from a, 90° apart.", "Up to 10 eV, the mean ε₂, smoothed, has peaks of 6.8 at 3.9 eV and 4.2 at 7.2 eV.", "Sunlight (AM1.5G) offers 4.5 mA/cm² above the band gap of 2.65 eV, of which a film 500 nm thick on a mirror, with no reflection at its front, absorbs 2.0 by direct transitions. With only the radiative loss of a perfect absorber with that gap, a film's efficiency would be 4.2%.", "The remaining notes are on the crystal's structure and ground state.", "The crystal's relaxation began in space group P2_1 with 18 atoms in the primitive cell, and ended within 0.03 Å of the higher symmetry of space group P2_1/m."]}, "run_times": {"this_property": ["HSE06 single point with band energies (18 atoms, 36 k-points, bands at 5 k-points): 45 s on 16 vCPUs (AMD EPYC).", "r²SCAN+rVV10 single point with independent-particle optics, 2 runs (18 atoms, 60 k-points): 93 s (1 k-point for the optics, 38 empty bands) and 26 min (70 empty bands) on 4 vCPUs (AMD EPYC).", "Together these used 2.0 vCPU-hours."]}}